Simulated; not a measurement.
{"formula": "Nb3Pt4Al2", "space_group": "C2/m", "property": "electric field gradients and quadrupole couplings", "method": {"name": "r²SCAN", "program": "dft", "known_error": "These runs use's own PAW data, which differ from the ground state's."}, "notes": ["The gradients are for atoms at rest. Vzz is the tensor's principal value of largest size. A coupling is the size of eQVzz/h, for the isotope's tabulated quadrupole moment Q (Stone, IAEA, INDC(NDS)-0833, 2021). A site's number counts its element's sites in the structure's order.", "Spin–orbit coupling is left out, which can move the gradients at and beside Pt. In our tests it moved some heavy elements' by next to nothing, and Bi's in Bi₂Se₃ by over half."], "caution": "Some of these results are doubtful; see the notes after them.", "structure": {"cell": {"a": 9.424, "b": 4.514, "c": 8.221, "beta": 126.22}, "sites": [["Nb", "2a", 0, 0, 0], ["Nb", "4i", 0.3346, 0, 0.3249], ["Pt", "4i", 0.0677, 0, 0.394], ["Pt", "4i", 0.2895, 0, 0.9463], ["Al", "4i", 0.3873, 0, 0.7191]], "relaxed_in": "r²SCAN", "starting_structure": "a guess, made by putting other elements into another crystal's structure, and relaxing or resizing it with learned potentials"}, "values": {"sites": {"Nb1": {"Vzz_1e21_V_per_m2": -1.7, "asymmetry": 0.79, "isotope": "93Nb", "quadrupole_coupling_size_MHz": 13.1, "highest_NQR_line_MHz": 2.07}, "Nb2": {"Vzz_1e21_V_per_m2": -0.61, "asymmetry": 0.58, "isotope": "93Nb", "quadrupole_coupling_size_MHz": 4.73, "highest_NQR_line_MHz": 0.767}, "Pt1": {"Vzz_1e21_V_per_m2": -13.6, "asymmetry": 0.94, "Vzz_axis": "towards a neighbouring Pt"}, "Pt2": {"Vzz_1e21_V_per_m2": 14.5, "asymmetry": 0.69, "Vzz_axis": "towards a neighbouring Al"}, "Al": {"Vzz_1e21_V_per_m2": 0.86, "asymmetry": 0.49, "isotope": "27Al", "quadrupole_coupling_size_MHz": 3.03, "highest_NQR_line_MHz": 0.871}}}, "ground_state": {"method": "r²SCAN", "program": "dft", "energy_above_hull_meV_per_atom": 0, "magnetic_order": "none"}, "notes_on_the_results": {"notes": ["By Löwdin's projections in the DFT code, Pt1's d orbitals hold 8.94 electrons, and dxy + dx²−y² − (dxz + dyz)/2 − dz² is +0.05, with z along the axis of Vzz; Pt2's d orbitals hold 8.92 electrons, and dxy + dx²−y² − (dxz + dyz)/2 − dz² is −0.07, with z along the axis of Vzz. These counts move charge from anions to cations, so they compare only between sites with like neighbours, and to about 0.03 electron. A positive imbalance makes Vzz more positive, but uneven p orbitals, which aren't counted, often outweigh it.", "The gradient at Pt1 and Pt2 is what is left of large parts that cancel.", "At Nb1, Nb2 and Al, a coarser mesh of k-points may change the gradient by up to a quarter, or by 0.04 × 10²¹ V/m² where it is small.", "We haven't compared a gradient at Pt1 and Pt2 with measurement, so the known error doesn't cover it.", "Where the asymmetry is near 1, Vzz's sign and axis say little."]}, "run_times": {"this_property": ["r²SCAN single point with electric field gradients (9 atoms, 2,916 k-points): 80 s on 16 vCPUs (Intel Xeon).", "r²SCAN single point with electric field gradients on a coarser k-mesh as a check (9 atoms, 1,372 k-points): 1.8 min on 4 vCPUs (Intel Xeon).", "r²SCAN single point (9 atoms, 648 k-points): 14 s on 16 vCPUs (AMD EPYC).", "Together these used 32 vCPU-minutes."]}}